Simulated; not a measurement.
{"formula": "CuMg14VO16", "space_group": "Pmmm", "property": "band gap", "method": {"name": "HSE06, without phonons or spin–orbit coupling", "program": "dft", "known_error": "In our tests HSE06 and r²SCAN disagreed on which magnets are half-metals, as on Co₂MnSi and Co₂FeSi, and we have no test of one spin's gap against measurement."}, "notes": ["HSE06 exaggerates a metal's splitting of the spins, and can make a half-metal of one that really has no such gap, or no moments.", "The calculation keeps the crystal's symmetry, so it could miss a gap that needs orbitals or charges to order, or atoms to pair.", "The remaining notes are on the crystal's structure and ground state.", "r²SCAN binds monovalent Cu in oxides too weakly against divalent Cu and the metal, by about 0.1 eV for each Cu atom in our test against measurement. So it makes Cu₂O unstable against CuO and Cu, though the real one is stable.", "r²SCAN+U can choose the wrong magnetic order, or give one to a crystal that really has none."], "caution": "Some of these results are doubtful; see the notes after them.", "values": {"band_gap_eV": 0.0, "gap_of_one_spin_eV": 4.22, "sizes_of_the_largest_moments_within_atomic_spheres_μB": {"V": 1.8, "Cu": 0.32}}, "structure": {"cell": {"a": 4.184, "b": 8.438, "c": 8.496}, "sites": [["Cu", "1a", 0, 0, 0], ["Mg", "1e", 0, 0.5, 0], ["Mg", "1g", 0, 0.5, 0.5], ["Mg", "2o", 0.5, 0.2487, 0], ["Mg", "2p", 0.5, 0.2524, 0.5], ["Mg", "2s", 0.5, 0, 0.244], ["Mg", "2t", 0.5, 0.5, 0.2487], ["Mg", "4u", 0, 0.2496, 0.2469], ["V", "1c", 0, 0, 0.5], ["O", "1b", 0.5, 0, 0], ["O", "1d", 0.5, 0, 0.5], ["O", "1f", 0.5, 0.5, 0], ["O", "1h", 0.5, 0.5, 0.5], ["O", "2m", 0, 0.2573, 0], ["O", "2n", 0, 0.2517, 0.5], ["O", "2q", 0, 0, 0.2626], ["O", "2r", 0, 0.5, 0.2515], ["O", "4v", 0.5, 0.2487, 0.2503]], "relaxed_in": "r²SCAN+U (U = 1 eV on V)", "starting_structure": "a calculated one from the Materials Project"}, "ground_state": {"method": "r²SCAN+U", "program": "dft", "energy_above_hull_meV_per_atom": 58, "band_gap_eV": 0.0, "magnetic_order": "ferromagnetic", "kind_of_order_is_decided_in_this_method": false}, "notes_on_the_results": {"notes": ["It is a half-metal in HSE06: the minority spin has a gap of 4.22 eV, with the Fermi level about 1.8 eV above the gap's lower edge.", "In r²SCAN+U it isn't a half-metal.", "HSE06's run for the gap ends with other moments than the ground state's: the net moment per formula unit goes from 2.88 to 2.00 μB and some moments are opposed to the others.", "The remaining notes are on the crystal's structure and ground state.", "The magnetic order is undecided, since the lowest states are too close to rank with confidence.", "The ground state's Fermi level lies about 0.5 eV below a gap of about 1.6 eV, with 1 hole between them for every 32 atoms. A functional without exact exchange, or a high symmetry, can spread out a carrier that the real crystal traps.", "The crystal comes out as a metal with its U, which suits insulators: a U favours moments, and an order of charges or orbitals that would open a gap can be missed."]}, "run_times": {"this_property": ["HSE06 single point with band energies, 2 runs (32 atoms, 72 k-points, bands at 4 k-points, spin-polarised): 87 s to 2.0 min each on 32 vCPUs (AMD EPYC).", "PBEsol+U single point, 2 runs (32 atoms, 8 k-points, spin-polarised): 12 to 15 s each on 4 vCPUs.", "PBEsol+U search for the lowest filling of the orbitals (32 atoms, 8 k-points, spin-polarised, light settings): 5.3 min on 4 vCPUs (AMD EPYC).", "Together these used 2.2 vCPU-hours."]}}